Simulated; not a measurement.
{"formula": "BaRu2Ge2", "space_group": "Fddd", "property": "electric field gradients and quadrupole couplings", "method": {"name": "r²SCAN", "program": "dft", "known_error": "In our tests on 74 crystals, 83 quadrupole couplings of various elements lay typically 10% from the measured ones, and within 25% four times in five, though small ones can be far off."}, "notes": ["The gradients are for atoms at rest. Vzz is the tensor's principal value of largest size. A coupling is the size of eQVzz/h, for the isotope's tabulated quadrupole moment Q (Stone, IAEA, INDC(NDS)-0833, 2021)."], "caution": "Some of these results are doubtful; see the notes after them.", "structure": {"origin_choice": 2, "cell": {"a": 6.479, "b": 10.573, "c": 12.608}, "sites": [["Ba", "8a", 0.125, 0.125, 0.125], ["Ru", "16g", 0.125, 0.125, 0.5011], ["Ge", "16f", 0.125, 0.4487, 0.125]], "relaxed_in": "r²SCAN", "starting_structure": "a calculated one from the Materials Project"}, "values": {"sites": {"Ba": {"Vzz_1e21_V_per_m2": 11.4, "asymmetry": 0.66, "Vzz_axis": "along c", "isotope": "137Ba", "quadrupole_coupling_size_MHz": 65.0, "highest_NQR_line_MHz": 34.8}, "Ru": {"Vzz_1e21_V_per_m2": 5.35, "asymmetry": 0.63, "isotope": "101Ru", "quadrupole_coupling_size_MHz": 59.5, "highest_NQR_line_MHz": 16.7}, "Ge": {"Vzz_1e21_V_per_m2": 13.5, "asymmetry": 0.71, "isotope": "73Ge", "quadrupole_coupling_size_MHz": 64.1, "highest_NQR_line_MHz": 10.2}}}, "ground_state": {"method": "r²SCAN", "program": "dft", "energy_above_hull_meV_per_atom": 0, "magnetic_order": "none"}, "notes_on_the_results": {"notes": ["At Ru and Ge, a coarser mesh of k-points may change the gradient by up to a quarter, or by 0.04 × 10²¹ V/m² where it is small."]}, "run_times": {"this_property": ["r²SCAN single point with electric field gradients, 2 runs (10 atoms): 7 s (864 k-points) and 14 s (1,920 k-points) on 16 vCPUs (AMD EPYC)."]}}